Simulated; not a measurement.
{"subject": "Ge with Ga on 0.463% of the Ge sites (2.0×10²⁰ cm⁻³)", "series": ["Dopants on 0.463% of the Ge sites of Ge (2.0×10²⁰ cm⁻³)", "Ga in Ge"], "host": {"name": "Ge", "space_group": "Fd-3m", "conventional_vectors_ang": {"a": [5.676, 0.0, 0.0], "b": [0.0, 5.676, 0.0], "c": [0.0, 0.0, 5.676]}, "about": "Its lattice was relaxed beforehand in our DFT code, with r²SCAN. Its conduction edge is taken at L, whose valleys hold nearly all of its electrons, though at this lattice most of these methods put the valley at Γ a little lower.", "conduction_edge_at": "L", "valence_edge_at": "Γ"}, "cell": {"about": "One neutral dopant in a periodic cell with the undoped lattice, so the dopants form an ordered array, all of them substitutional, with no pairs, clusters or compensating defects. It doesn't show whether so much can be dissolved, or how much of it would be active in a real sample. In particular, one neutral dopant can't form a negative DX centre by taking another's electron.", "formula": "Ge215Ga", "nearest_dopants_apart_ang": 17.0, "vectors_ang": [[17.029, 0.0, 0.0], [0.0, 17.029, 0.0], [0.0, 0.0, 17.029]]}, "structure": {"method": "r²SCAN in VASP 6.6.1 (our patched build), on a k-mesh of 3×3×3, through Γ, with our own optimiser. PBEsol first relaxed 6 starts with no symmetry in a cell of 64 atoms: the dopant on its site, with its neighbours moved out or in, with a bond broken in either of two ways, and shaken. r²SCAN then relaxed the lowest few there, each with the symmetry that it nearly had, and the best once more with no symmetry and a bond stretched. The lowest, and up to three others that might be lower at this concentration, were then relaxed in this cell. A form with less symmetry is taken only if it's lower by about 0.03 eV. In r²SCAN, a dopant whose valence differs from the replaced atom's began with a moment, and unless one is given lost it, or was lower without it. A hybrid's own relaxation, which wasn't run, might trap a carrier that this leaves free.", "site": "Ge site, beside 4 Ge", "point_group": "-43m", "keeps_the_site's_symmetry": true, "dopant's_move_ang": 0.0, "bonds_ang": ["Ge 2.429", "Ge 2.429", "Ge 2.429", "Ge 2.429"], "the_replaced_atom's_bonds_ang": ["Ge 2.458", "Ge 2.458", "Ge 2.458", "Ge 2.458"], "atoms_near_the_dopant_ang": ["Ga 0.000 0.000 0.000", "Ge -1.403 -1.403 -1.403", "Ge -1.403 1.403 1.403", "Ge 1.403 -1.403 1.403", "Ge 1.403 1.403 -1.403", "Ge -0.021 2.834 2.834", "Ge 0.021 2.834 -2.834", "Ge 0.021 -2.834 2.834", "Ge -0.021 -2.834 -2.834", "Ge 2.834 -0.021 2.834", "Ge 2.834 0.021 -2.834", "Ge 2.834 2.834 -0.021", "Ge 2.834 -2.834 0.021", "Ge -2.834 0.021 2.834", "Ge -2.834 -0.021 -2.834", "Ge -2.834 2.834 0.021", "Ge -2.834 -2.834 -0.021"]}, "lattice_strain": {"method": "r²SCAN in VASP 6.6.1 (our patched build): the doped cell's stress, less the undoped cell's and corrected for the plane waves' cutoff and the forces left on its atoms, over the host's stiffness. This is the strain that would free the cell, to first order, averaged over the dopant's orientations. It includes the free carriers' own effect. The bands below are at the undoped lattice, and the gap's further change is the undoped host's under this strain, in r²SCAN.", "known_error": "Against measured lattices, for 17 dopants in Si, Ge, diamond, GaAs, GaSb and two oxides, the median error in the strain over the dopants' density was 0.25 Å³, or 9%, with every sign right, which passed our check. In those oxides, Nb's in SrTiO₃ was 1% too large, and Sn's in In₂O₃ 37% too small. It has no layered host.", "mean_linear_strain_percent": 0.0, "linear_strain_over_the_dopants'_density_ang3": -0.01, "gap's_further_change_eV": 0.0}, "bands": {"method": "Each method is a self-consistent run in VASP 6.6.1 (our patched build) on the structure above, with a Gaussian smearing of 0.08 eV and no spin–orbit coupling. Our own script unfolds its orbitals by projecting them on the host's Bloch states. A doped cell's band edge is where most of the weight of the host's edge state has gone, so the dopant's own states may lie in the gap beyond it. Where the dopant splits degenerate states, an edge or valley is the mean of those that fold onto one k-point of the cell. Changes are from the same cell with no dopant, and an edge's own shift is against the mean potential at the cores of the host's atoms beyond the dopant's neighbours. A share on an atom is that of the weight within all the atoms' spheres. Carriers count as free where over half of their orbital (or 35%, if that gives a whole number of them) lies on the host's few states nearest the edge, or nearly all on its nearest dozen, and the edge itself holds some. Two filled orbitals that share one such state evenly count as one. The plane waves reach 430 eV, with the PAW files Ga_d_GW and Ge_GW. The undoped host's Fermi surface for that many carriers comes from fine k-meshes of its primitive cell, in the same method, at 0 K, and gives the rigid bands' values. The unfolded band's shift and slope at 4 pairs of k-points then give the values with the dopant, and those with the same carriers in a uniform background in its place. Those points lie away from the array's Bragg planes, on HSE06's surface for the nearest of 0.5, 1, 2 or 3 carriers in the cell. An ordered array also slows an orbital just by mixing in the host's states that it folds nearby, as a random alloy wouldn't. So the slope is divided by that which the same mixture of up to 14 of the nearest would have in the rigid bands. The Fermi level and the edges keep the array's repulsion between those states, except among nearly level ones, whose mean is taken. The optical mass is ne²/ε₀ωp², with ωp unscreened, so a measured plasma edge lies lower by about √ε∞. It has no enhancement by phonons. None of these functionals has the carriers' dynamical screening, which narrows a real doped crystal's gap, and only the hybrid has part of their exchange. The absorption edge is the lowest vertical transition that the carriers don't block, whether or not it's allowed, with no excitons or band tails. The band that holds no carriers is taken to shift as its edge does. The array folds host states near the valence edge onto each other, and the dopant's self-consistent potential mixes them. The scattering potential is the root-mean-square matrix element between those that first become nearly level, about 0.16 eV from the edge and 0.37 Å⁻¹ apart, times the cell's volume. Where a second band is nearly level at the same wavevector, the mean includes the element with it too, which may be zero by symmetry. In the Born approximation the rate of scattering between them goes as its square. It isn't a mobility, and says nothing of scattering between other states. It's left out where the dopant mixes them strongly with further levels.", "known_error": "The masses missed our check against measured plasma energies: for 10 pairs of host and dopant, HSE06's median error was 32%, and the meta-GGAs' 19 to 34%. In HSE06, Mo in In₂O₃ got no mass, and counts as a miss. P in Ge was within 1%, Sn in In₂O₃ about 10% too light, C in GaAs 45% too heavy, and Nb in SrTiO₃ 65% too light. Two labs' masses for Al in ZnO themselves differ by a factor of 1.8. The rise of the absorption edge, or of the Fermi level over the valence edge, missed our check: for 10 donors in oxides and GaN, HSE06's was always above the measured one, by a median of 0.24 eV, or 82%, and the meta-GGAs' by 0.23 to 0.29 eV. It had the right order in 39 of the 41 pairs of one lab's samples that differ by over 0.05 eV. The gap's narrowing by carriers missed our check: for Si in β-Ga₂O₃ and Zn in GaAs, HSE06 gave only about 12% of that inferred from measurements, and the meta-GGAs about 5%. In our tests on F in ZnO and Al in Si, a cutoff of 620 eV with finer grids moved the meta-GGAs' change of gap, Fermi level and mass by at most 1%. For Al in 54 atoms of Si, a finer k-mesh moved HSE06's by 3%, 1% and under 1%. The array's shape matters. For 147 dopants in two shapes of cell, scaled to one concentration, r²SCAN's change of gap differed by a median of 0.012 eV (28% of it), and for one in ten by over 0.04 eV, or more than its own size. Between two shapes of cell, for 120 donors and acceptors in r²SCAN, the dopant's effect on the Fermi level differed by a median of 0.006 eV (2% of its depth), and for one in ten by over 0.04 eV (9%). Its effect on the mass differed by under 4% of the mass for nine in ten.", "r²SCAN, a meta-GGA": {"k_mesh": "3×3×3, through Γ", "spin": "It was run without spin.", "outcome": "Each dopant gives 1 free hole to the host's valence band, or 2.0×10²⁰ cm⁻³.", "undoped_gap_eV": 0.448, "gap_change_eV": -0.011, "conduction_edge": {"shift_eV": 0.019, "weight_kept_percent": 99, "on_the_dopant_percent": 0.3}, "valence_edge": {"shift_eV": 0.03, "weight_kept_percent": 99, "on_the_dopant_percent": 0.8}, "next_valleys": [{"band": "conduction", "at": "Γ", "from_the_edge_when_undoped_eV": -0.061, "change_eV": 0.006}, {"band": "conduction", "at": "0.81 of the way from Γ to X", "from_the_edge_when_undoped_eV": 0.346, "change_eV": -0.004}], "free_holes": {"with_the_dopant": {"fermi_level_below_the_valence_edge_eV": 0.152, "fermi_level_below_the_conduction_edge_eV": 0.589, "optical_mass_in_electron_masses": 0.252, "unscreened_plasma_energy_eV": 1.05}, "undoped_in_a_uniform_background": {"gap_change_eV": 0.002, "fermi_level_below_the_valence_edge_eV": 0.153, "absorption_edge's_rise_eV": 0.286, "optical_mass_in_electron_masses": 0.251, "unscreened_plasma_energy_eV": 1.05}, "undoped_with_rigid_bands": {"fermi_level_below_the_valence_edge_eV": 0.153, "absorption_edge's_rise_eV": 0.287, "optical_mass_in_electron_masses": 0.251, "unscreened_plasma_energy_eV": 1.05, "states_at_the_fermi_level_per_eV_cm3": 2.1e+21}, "rigid_bands'_change_with_spin_orbit_coupling": {"fermi_level's_depth_eV": 0.084, "optical_mass_percent": 21}}, "band_at_the_fermi_surface": {"slope_over_the_undoped_band's": 1.0, "at_each_pair_of_k_points": [1.0, 1.0, 1.0, 1.0], "with_only_the_seven_nearest_put_down_to_the_array": 1.0, "with_the_array's_own_slowing": 0.99, "weight_kept_percent": 97, "on_the_dopant_percent": 1.0, "mostly_in_its_shell": "p", "on_the_replaced_atom_when_undoped_percent": 0.5}, "scattering_potential_for_holes_eV_ang3": 68.0, "notes": ["It's given no absorption edge with the dopant, since the conduction band wasn't followed at that transition's k-point.", "In this method the undoped conduction band has another state 0.06 eV further into the gap than the edge that is followed, and so a narrower gap than is given."]}, "TASK, a meta-GGA made for band gaps": {"k_mesh": "3×3×3, through Γ", "spin": "It was run without spin.", "outcome": "Each dopant gives 1 free hole to the host's valence band, or 2.0×10²⁰ cm⁻³.", "undoped_gap_eV": 0.786, "gap_change_eV": -0.013, "conduction_edge": {"shift_eV": 0.021, "weight_kept_percent": 99, "on_the_dopant_percent": 0.3}, "valence_edge": {"shift_eV": 0.033, "weight_kept_percent": 99, "on_the_dopant_percent": 0.8}, "next_valleys": [{"band": "conduction", "at": "Γ", "from_the_edge_when_undoped_eV": -0.077, "change_eV": 0.007}, {"band": "conduction", "at": "0.81 of the way from Γ to X", "from_the_edge_when_undoped_eV": 0.439, "change_eV": -0.005}], "free_holes": {"with_the_dopant": {"fermi_level_below_the_valence_edge_eV": 0.167, "fermi_level_below_the_conduction_edge_eV": 0.941, "optical_mass_in_electron_masses": 0.232, "unscreened_plasma_energy_eV": 1.1}, "undoped_in_a_uniform_background": {"gap_change_eV": 0.002, "fermi_level_below_the_valence_edge_eV": 0.169, "absorption_edge's_rise_eV": 0.306, "optical_mass_in_electron_masses": 0.231, "unscreened_plasma_energy_eV": 1.1}, "undoped_with_rigid_bands": {"fermi_level_below_the_valence_edge_eV": 0.17, "absorption_edge's_rise_eV": 0.307, "optical_mass_in_electron_masses": 0.231, "unscreened_plasma_energy_eV": 1.1, "states_at_the_fermi_level_per_eV_cm3": 1.9e+21}}, "band_at_the_fermi_surface": {"slope_over_the_undoped_band's": 1.0, "at_each_pair_of_k_points": [1.0, 1.0, 1.0, 1.0], "with_only_the_seven_nearest_put_down_to_the_array": 0.99, "with_the_array's_own_slowing": 0.99, "weight_kept_percent": 97, "on_the_dopant_percent": 1.0, "mostly_in_its_shell": "p", "on_the_replaced_atom_when_undoped_percent": 0.5}, "scattering_potential_for_holes_eV_ang3": 75.0, "notes": ["It's given no absorption edge with the dopant, since the conduction band wasn't followed at that transition's k-point.", "In this method the undoped conduction band has another state 0.08 eV further into the gap than the edge that is followed, and so a narrower gap than is given."]}, "LAK, a meta-GGA made for gaps and bonding": {"k_mesh": "3×3×3, through Γ", "spin": "It was run without spin.", "outcome": "Each dopant gives 1 free hole to the host's valence band, or 2.0×10²⁰ cm⁻³.", "undoped_gap_eV": 0.754, "gap_change_eV": -0.015, "conduction_edge": {"shift_eV": 0.019, "weight_kept_percent": 99, "on_the_dopant_percent": 0.3}, "valence_edge": {"shift_eV": 0.034, "weight_kept_percent": 99, "on_the_dopant_percent": 0.9}, "next_valleys": [{"band": "conduction", "at": "Γ", "from_the_edge_when_undoped_eV": 0.032, "change_eV": 0.005}, {"band": "conduction", "at": "0.81 of the way from Γ to X", "from_the_edge_when_undoped_eV": 0.301, "change_eV": -0.003}], "free_holes": {"with_the_dopant": {"fermi_level_below_the_valence_edge_eV": 0.148, "fermi_level_below_the_conduction_edge_eV": 0.887, "optical_mass_in_electron_masses": 0.26, "unscreened_plasma_energy_eV": 1.04}, "undoped_in_a_uniform_background": {"gap_change_eV": 0.001, "fermi_level_below_the_valence_edge_eV": 0.15, "absorption_edge's_rise_eV": 0.269, "optical_mass_in_electron_masses": 0.26, "unscreened_plasma_energy_eV": 1.04}, "undoped_with_rigid_bands": {"fermi_level_below_the_valence_edge_eV": 0.15, "absorption_edge's_rise_eV": 0.272, "optical_mass_in_electron_masses": 0.26, "unscreened_plasma_energy_eV": 1.04, "states_at_the_fermi_level_per_eV_cm3": 2.1e+21}}, "band_at_the_fermi_surface": {"slope_over_the_undoped_band's": 1.0, "at_each_pair_of_k_points": [1.0, 1.0, 1.0, 1.0], "with_only_the_seven_nearest_put_down_to_the_array": 0.99, "with_the_array's_own_slowing": 0.98, "weight_kept_percent": 97, "on_the_dopant_percent": 1.1, "mostly_in_its_shell": "p", "on_the_replaced_atom_when_undoped_percent": 0.5}, "scattering_potential_for_holes_eV_ang3": 75.0, "notes": ["It's given no absorption edge with the dopant, since the conduction band wasn't followed at that transition's k-point."]}, "no_result": {"HSE06": "It wasn't run in this cell."}, "agreement": "The methods agree on the number of free carriers. At the undoped lattice the gap narrows in r²SCAN, TASK and LAK. Against the rigid bands', the optical mass changes by no more than 8% in r²SCAN, TASK and LAK."}, "run_times": ["PBEsol relaxation of a doped cell in VASP, 6 runs (64 atoms): 155 to 310 s each on 8 vCPUs (AMD EPYC, Intel Xeon).", "r²SCAN relaxation of a doped cell in VASP, 3 runs (64 to 216 atoms): 217 to 2,516 s each on 32 vCPUs (AMD EPYC).", "r²SCAN bands of the doped cell in VASP (216 atoms): 5,137 s on 32 vCPUs (AMD EPYC).", "r²SCAN bands of the undoped cell in VASP (216 atoms): 5,957 s on 32 vCPUs (AMD EPYC).", "r²SCAN bands of the undoped cell with carriers in a uniform background in VASP (216 atoms): 3,685 s on 32 vCPUs (Intel Xeon).", "TASK bands of the doped cell in VASP (216 atoms): 3,170 s on 32 vCPUs (AMD EPYC).", "TASK bands of the undoped cell in VASP (216 atoms): 2,982 s on 32 vCPUs (AMD EPYC).", "TASK bands of the undoped cell with carriers in a uniform background in VASP (216 atoms): 5,024 s on 32 vCPUs (AMD EPYC).", "LAK bands of the doped cell in VASP (216 atoms): 4,634 s on 32 vCPUs (AMD EPYC).", "LAK bands of the undoped cell in VASP (216 atoms): 10,142 s on 32 vCPUs (Intel Xeon).", "LAK bands of the undoped cell with carriers in a uniform background in VASP (216 atoms): 5,005 s on 32 vCPUs (AMD EPYC).", "r²SCAN stress of the doped cell in VASP (216 atoms): 3,088 s on 32 vCPUs (AMD EPYC).", "r²SCAN stress of the undoped cell in VASP (216 atoms): 3,816 s on 32 vCPUs (AMD EPYC)."]}